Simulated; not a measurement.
{"formula": "MnTe2", "space_group": "Pa-3", "property": "relaxed structure and ground state", "method": {"name": "LDA", "program": "dft", "in_general": "The crystal is relaxed with density functional theory in a plane-wave PAW code, using LDA, the local density approximation, with spin. DFT starts from a learned potential's guess (PET-MAD or PET-OMat) where that lies near the starting structure, and from the starting structure too where the guess goes far. A few collinear magnetic orders are tried wherever a moment survives, and the relaxation keeps the starting symmetry unless such an order lowers it. All this is at 0 K, for perfectly ordered crystals, without zero-point energy, spin–orbit coupling, a Hubbard U or long-range dispersion forces.", "caveats": ["The ground state's runs didn't search the filling of the open d or f shell, so a state of lower energy, perhaps with a gap, may have been missed.", "Its PAW files were made for PBE, and in tests two programs' LDA formation energies typically differed by 0.01 eV per atom, and by 0.02 in oxides."]}, "structure": {"cell": {"a": 6.271}, "sites": [["Mn", "4a", 0, 0, 0], ["Te", "8c", 0.3655, 0.3655, 0.3655]], "relaxed_in": "LDA", "starting_structure": "a measured one from the Crystallography Open Database", "before_relaxation": {"space_group": "Pa-3", "cell": {"a": 6.943}, "sites": [["Mn", "4a", 0, 0, 0], ["Te", "8c", 0.386, 0.386, 0.386]]}}, "values": {"volume_Å3_per_atom": 20.55, "density_g_per_cm3": 8.35, "formation_energy_eV_per_atom": -0.076, "band_gap_eV": 0.0, "magnetic_order": "antiferromagnetic", "net_spin_moment_μB_per_formula_unit": 0.0, "largest_atomic_spin_moment_μB": 1.73}, "measured": ["Measured at an unlisted temperature: a = 6.943 Å (Elliott, Journal of the American Chemical Society, 1937; COD 1011352). Cells that old were often given in kX units, and so may be 0.2% too short. The relaxed volume is 26.3% smaller. In the measured cell, the relaxed fractional coordinates put every atom within 0.25 Å of its measured place. One Te atom's nearest Te in the measured crystal lies at 2.74 Å, and in the relaxed one those two lie 2.92 Å apart. Either the calculation or the measurement may be at fault, since published coordinates are often much less sure than the cell."], "notes_on_the_results": {"notes": ["Relaxed MnTe₂: space group Pa-3, 12 atoms in the primitive cell, 20.55 Å³ per atom, 8.35 g/cm³", "Neighbours: Mn has 6 Te at 2.58 Å [MnTe₆ octahedron, angles 84 to 96°]. Te has 3 Mn at 2.58 Å and 1 Te at 2.92 Å.", "DFT ends in this structure both from the starting structure and from a learned potential's guess.", "Formation energy: −0.076 eV per atom, from α-Mn (space group I-43m) and trigonal Te (space group P3_121).", "Magnetism: antiferromagnetic, with no net moment. Spins are opposed in 2/3 of the Mn–Mn pairs at 4.43 Å and in 1/3 at 6.27 Å. The moments within atomic spheres, whose radii are about 0.4 of each atom's shortest bond and so grow with it, are Mn ±1.73 μB.", "This is the lowest state found from 27 collinear starts. On the structure relaxed from parallel spins, rougher runs with fewer k-points give the states these energies in meV per Mn, by the share of Mn–Mn pairs that are opposed: this order (2/3 at 4.41 Å and 1/3 at 6.23 Å), −23; 2/3 at 4.41 Å and none at 6.23 Å, −19.2; half at 4.41 Å and none at 6.23 Å, −12.2; parallel (1.1 μB on Mn), 0. With each relaxed and with the full k-points, this state lies 31 meV per Mn below parallel spins. The list leaves out further states, from +3.4 up.", "Band gap (LDA): none, so it is a metal. The density of states at the Fermi level, averaged over about 0.1 eV, is 0.95 per eV per atom."]}, "run_times": {"this_calculation": ["LDA single point, 24 runs: from 4 s (12 atoms, 128 k-points, light settings) to 52 s (12 atoms, 432 k-points, spin-polarised) on 4 vCPUs (AMD EPYC), summing to 6.5 min.", "LDA single point, 13 runs (spin-polarised): from 6 s (24 atoms, 4×4×4 k-mesh, light settings) to 64 s (24 atoms, 216 k-points) on 16 vCPUs (AMD EPYC), summing to 3.5 min.", "LDA relaxation, 9 runs (spin-polarised): from 6 s (12 atoms, 250 k-points, 5 steps) to 32 s (24 atoms, 72 k-points, 5 steps) on 16 vCPUs, summing to 2.8 min.", "LDA relaxation, 2 runs (12 atoms, 54 k-points, spin-polarised): 6 s (2 steps) and 16 s (8 steps) on 4 vCPUs (AMD EPYC).", "LDA single point with band energies (24 atoms, 180 k-points, bands at 110 k-points, spin-polarised): 2.6 min on 16 vCPUs (Intel Xeon).", "Together these used 2.8 vCPU-hours."]}}